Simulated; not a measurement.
{"material": "amorphous Si₄₇Te₅₃", "nominal_atomic_percent": {"Si": 47.0, "Te": 53.0}, "how_its_cells_were_made": "A learned potential (a NEP) cooled 6 melts of about 100 atoms (starting temperature 1200 K) at 0.7 K/ps, under 0.3 GPa, and another, PET-MAD, annealed them. VASP, in r²SCAN+rVV10 without spin, then relaxed each glass's atoms and volume at 0 K. The melts were cooled under a load, which was chosen to bring six trial glasses near their measured densities. So fast a quench leaves more disorder than a real glass has, and the composition may really crystallise or unmix.", "cell": "Number 5 of 6. One cell's values scatter about the glass's.", "atoms_in_the_cell": {"Si": 47, "Te": 53}, "structure": {"method": "A learned potential's quench, last relaxed in r²SCAN+rVV10 by our DFT code.", "cubic_cell_side_angstrom": 14.674, "positions_angstrom": {"Si": [[11.72, 9.07, 7.95], [11.96, 0.96, 12.05], [12.18, 2.79, 10.53], [7.83, 13.8, 1.24], [2.72, 9.71, 11.27], [13.69, 3.65, 13.97], [3.88, 9.22, 4.2], [10.63, 5.09, 7.72], [13.82, 11.1, 1.76], [5.91, 1.28, 5.47], [6.16, 8.1, 0.88], [10.12, 5.03, 12.81], [7.29, 8.8, 5.17], [6.32, 11.6, 12.88], [4.46, 1.55, 3.62], [3.29, 2.38, 11.3], [3.15, 0.39, 7.88], [7.92, 11.7, 14.67], [0.77, 9.99, 6.68], [10.63, 13.66, 7.66], [10.02, 3.78, 10.84], [9.69, 0.38, 12.51], [1.85, 4.09, 10.61], [13.61, 4.63, 2.91], [11.2, 12.71, 9.8], [8.2, 0.79, 5.21], [5.49, 7.95, 13.34], [9.28, 0.91, 7.48], [0.64, 8.02, 3.27], [4.1, 8.75, 1.91], [9.64, 9.62, 6.99], [11.87, 5.06, 14.29], [2.89, 6.12, 11.4], [7.87, 5.38, 13.35], [10.83, 2.73, 7.26], [4.5, 10.03, 12.93], [3.15, 2.56, 7.0], [8.51, 2.06, 11.45], [1.62, 9.81, 4.49], [6.83, 3.26, 12.76], [5.49, 2.29, 14.61], [1.84, 11.59, 8.04], [9.47, 12.92, 11.44], [3.23, 8.85, 9.17], [10.96, 3.28, 5.0], [12.17, 13.05, 14.39], [5.77, 0.03, 0.59]], "Te": [[1.18, 13.76, 6.95], [13.2, 13.71, 11.0], [7.51, 8.46, 7.69], [10.48, 5.78, 5.32], [8.29, 13.3, 3.73], [8.65, 5.24, 9.25], [7.55, 0.87, 9.39], [1.45, 4.09, 8.09], [8.9, 2.66, 3.68], [9.66, 9.3, 4.49], [14.24, 11.5, 14.0], [14.07, 4.51, 11.47], [1.24, 7.88, 7.92], [14.66, 6.04, 4.72], [4.25, 10.77, 7.94], [12.03, 14.23, 5.72], [6.52, 6.54, 4.38], [11.57, 7.12, 12.87], [4.06, 7.08, 5.56], [5.51, 3.42, 6.78], [0.66, 4.12, 1.12], [13.28, 1.17, 14.19], [5.84, 10.77, 4.49], [0.98, 11.92, 3.32], [12.44, 6.69, 8.69], [2.24, 7.15, 1.48], [13.14, 8.72, 2.21], [13.0, 10.3, 6.15], [8.75, 11.98, 7.3], [7.51, 5.94, 1.13], [11.72, 10.21, 10.19], [5.2, 13.98, 6.88], [10.19, 11.4, 13.4], [3.62, 10.85, 0.51], [8.2, 9.54, 1.25], [5.23, 3.5, 2.17], [7.44, 11.61, 10.63], [5.28, 13.89, 12.94], [1.13, 11.5, 10.49], [9.63, 0.71, 0.37], [2.79, 0.12, 10.37], [2.22, 2.18, 4.67], [3.04, 2.18, 13.78], [4.19, 5.77, 13.58], [13.16, 2.46, 4.1], [4.55, 6.76, 9.57], [5.4, 3.57, 10.67], [12.85, 1.69, 8.34], [3.95, 14.16, 2.28], [11.85, 12.57, 2.23], [11.35, 5.41, 2.01], [1.17, 7.87, 12.07], [7.54, 7.49, 11.98]]}}, "density": {"method": "The volume that VASP's r²SCAN+rVV10 gave after the learned potential's quench.", "known_error": "It was about 4% under the measured density in 32 chalcogenide glasses and films.", "g_per_cm3": 4.25}, "thermal_conductivity": {"method": "Calculated by the harmonic theory of Allen and Feldman, in r²SCAN+rVV10 without spin, by our plane-wave PAW DFT code. That relaxed the cell's atoms again at its volume, to 0.003 eV/Å, and found its force constants by perturbation theory, at 300 eV and Γ. They were interpolated to 4×4×4 wavevectors, with the long-ranged forces of the Born charges. A mode's diffusivity sums its couplings to the others by the heat flux, and we gave that sum's delta function a Gaussian's standard deviation of 0.42 meV, which is four spacings of the lower half of the modes. The modes have Bose–Einstein statistics, and the structure is frozen at every temperature. Anharmonicity, the long free paths of sound waves, any electrons' heat and a film's interfaces are left out.", "known_error": "It usually reads low, and it failed its check on changes. For about 35 chalcogenide glasses and films at room temperature, it gave a median of about 0.75 of the measured value, and 0.6 to 1.15 for eight in ten. Most bulk selenides read about 0.7, as did Ge₂Sb₂Te₅, the best-measured film, while one laboratory's films and two Te-rich glasses mostly read high. It followed the changes among bulk Ge–Ga–Se glasses, but among like tellurides it did worse than assuming none. Other temperatures are unchecked, and many such glasses soften or crystallise below 600 K.", "at_300_k_w_per_m_k": 0.154, "along_x_y_and_z_at_300_k_w_per_m_k": [0.132, 0.157, 0.175], "by_temperature_w_per_m_k": {"100 K": 0.134, "150 K": 0.144, "200 K": 0.149, "250 K": 0.153, "300 K": 0.154, "400 K": 0.156, "500 K": 0.157, "600 K": 0.158}}, "dielectric_response": {"method": "Perturbation theory in r²SCAN+rVV10 by our DFT code, on one shifted k-point, with the ions' part from the harmonic modes at Γ. One soft mode can dominate that part in a cell.", "known_error": "These weren't checked against measurements, and defect levels in a quenched cell's gap can inflate them. In 99 chalcogenide cells the electronic constant was a median 6% above that of a method in VASP, and the static one 9%. In this cell, the program warned that the k-points may be too few for this response.", "electronic_dielectric_constant": 9.93, "static_dielectric_constant": 12.2, "mean_born_charges_e": {"Si": 1.23, "Te": -1.09}}, "run_times": ["r²SCAN+rVV10 relaxation, perturbation theory with a field and Allen–Feldman sums in our DFT code (100 atoms): 771 s on 16 vCPUs (AMD EPYC)."]}